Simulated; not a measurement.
{"formula": "Lu3TaO7", "space_group": "P-1", "property": "refractive index and optical absorption", "method": {"name": "r²SCAN by independent particles, moved to HSE06's gap, without excitons, local fields, phonons or spin–orbit coupling", "program": "dft", "known_error": "In our tests on 54 crystals with direct gaps over 1.2 eV, it missed the refractive index measured below the gap by 3% on average, while Abbe numbers were about a quarter too high, and absorption near the edge was often only half the measured."}, "notes": ["r²SCAN puts lutetium's filled 4f level too high, so it may form the valence top here or mix into it, where a real crystal's doesn't.", "The onsets share the error of HSE06's gap. In our tests on 35 oxides of early transition metals to which it gave over 4 eV, HSE06's gap was always wider than the measured one, mostly an edge of absorption, by 1.0 eV on average.", "The remaining notes are on the crystal's structure and ground state.", "In a wide-gap oxide of Ti, V, Nb, Ta, Mo or W, the gap in r²SCAN is typically 0 to 15% below the measured edge of absorption, by our tests.", "With spin–orbit coupling a gap in r²SCAN is usually too narrow, so it needn't be nearer the real one than the gap without."], "caution": "Some of these results are doubtful; see the notes after them.", "values": {"refractive_index_at_long_wavelengths": 2.02, "electronic_permittivity": 4.08, "refractive_index_at_589_nm": 2.05, "refractive_index_at_589_nm_by_polarisation": {"at 27° from c": 2.03, "at 39° from a": 2.04, "at 26° from b": 2.09}, "birefringence_at_long_wavelengths": 0.054, "birefringence_at_589_nm": 0.058, "abbe_number": 42, "onset_of_direct_absorption_at_1_per_μm_eV": 5.35, "onset_above_band_gap_eV": 0.26, "onset_of_direct_absorption_at_10_per_μm_eV": 5.89, "direct_absorption_at_589_nm_per_μm": 0, "efficiency_of_an_ideal_solar_cell_0.5_μm_thick_by_direct_absorption_percent": 0.0}, "structure": {"cell": {"a": 6.235, "b": 6.353, "c": 7.437, "alpha": 73.27, "beta": 89.65, "gamma": 82.18}, "sites": [["Lu", "2i", 0.2647, 0.4613, 0.3851], ["Lu", "2i", 0.2681, 0.4525, 0.8939], ["Lu", "2i", 0.4549, 0.9926, 0.7492], ["Ta", "1a", 0, 0, 0], ["Ta", "1b", 0, 0, 0.5], ["O", "2i", 0.0734, 0.6635, 0.1096], ["O", "2i", 0.0797, 0.6753, 0.5471], ["O", "2i", 0.095, 0.9513, 0.7629], ["O", "2i", 0.2939, 0.0684, 0.0204], ["O", "2i", 0.2944, 0.0735, 0.4465], ["O", "2i", 0.4448, 0.3457, 0.6659], ["O", "2i", 0.463, 0.3605, 0.1593]], "relaxed_in": "r²SCAN", "starting_structure": "a guess, made by putting other elements into another crystal's structure, and relaxing or resizing it with learned potentials"}, "ground_state": {"method": "r²SCAN", "program": "dft", "energy_above_hull_meV_per_atom": 8, "magnetic_order": "none"}, "notes_on_the_results": {"notes": ["Every transition is moved up by 1.29 eV, which makes the least direct gap 5.11 eV, as in HSE06. That is also its band gap, to within 0.02 eV.", "The transition across r²SCAN's least direct gap, at Γ, is weak: its Kane energy 2|p|²/m is 0.06 eV, as a mean over polarisations. The first transition at that point whose mean Kane energy is 1 eV or more lies 1.16 eV higher.", "Some polarisation reaches 1 per μm at 5.26 eV, and at 5.48 eV all of them do, a spread of 0.21 eV. The first polarisation lies at 15° from b and the last at 40° from a, 85° apart.", "Up to 12 eV, the mean ε₂, smoothed, has peaks of 3.6 at 6.8 eV, 4.8 at 9.1 eV and 5.4 at 11.2 eV.", "Spin–orbit coupling, which is left out, narrows the least direct gap by 0.09 eV, and may move the onsets by as much."]}, "run_times": {"this_property": ["HSE06 single point with band energies (22 atoms, 18 k-points, bands at 7 k-points): 39 s on 16 vCPUs (AMD EPYC).", "r²SCAN single point with independent-particle optics, 2 runs (22 atoms, 72 k-points): 24 s (1 k-point for the optics, 77 empty bands) and 10 min (102 empty bands) on 16 vCPUs (AMD EPYC).", "Together these used 2.9 vCPU-hours."]}}